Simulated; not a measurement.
{"formula": "Cu12Zn3Ge", "space_group": "P4/mmm", "property": "Bader charges", "method": {"name": "r²SCAN, with Bader's analysis of the density", "program": "our DFT code", "known_error": "In our tests on over 100 crystals, our DFT code's and VASP's mean charges of an element differed by 0.01 e in the median, and by about 0.3 e at most, in perchlorates, where our DFT code's match a calculation with all the electrons."}, "notes": ["Sites are numbered by element in the order of the structure's list, and are given only where an element's atoms differ by 0.05 e or more.", "A Bader charge is not an oxidation state: in a salt it's usually smaller, and in an alloy it also counts how the atoms share the space.", "Our own script averages the atoms' charges, and gives any maximum of the density on a bond between two like atoms of a non-metal or metalloid to those atoms.", "Electrons between the atoms, as in an electride, count as an atom's unless the density has a maximum there."], "values": {"mean_charges_e": {"Cu": -0.05, "Zn": 0.23, "Ge": -0.1}, "charges_of_unlike_sites_e": {"Cu1": -0.07, "Cu2": 0.02, "Cu3": -0.07, "Cu4": -0.08, "Cu5": -0.02}, "mean_basin_volumes_Å3": {"Cu": 11.9, "Zn": 11.7, "Ge": 14.6}}, "structure": {"cell": {"a": 3.654, "c": 14.399}, "sites": [["Cu", "1a", 0, 0, 0], ["Cu", "1b", 0, 0, 0.5], ["Cu", "2g", 0, 0, 0.2487], ["Cu", "4i", 0, 0.5, 0.1241], ["Cu", "4i", 0, 0.5, 0.3736], ["Zn", "1c", 0.5, 0.5, 0], ["Zn", "2h", 0.5, 0.5, 0.2481], ["Ge", "1d", 0.5, 0.5, 0.5]], "relaxed_in": "r²SCAN", "starting_structure": "a calculated one from the Alexandria database"}, "ground_state": {"method": "r²SCAN", "program": "our DFT code", "energy_above_hull_meV_per_atom": 8, "magnetic_order": "none"}, "run_times": {"this_property": ["Our DFT code, r²SCAN single point with Bader charges (16 atoms, 1,176 k-points): 56 s on 16 vCPUs (Intel Xeon)."]}}